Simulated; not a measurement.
{"fragment": "SiCl2N(CH3)2", "formula": "SiC2H6NCl2", "face": "TaSi₂(10-12)", "about": "Part of a network of reactions for the thermal atomic layer deposition of TaSi2 on itself. The slab was cut from the crystal at rev-vdW-DF2's lattice (a = 4.800, c = 6.586 Å), and is 7.6 Å thick, with its lowest 52% of atoms held and Si outermost. In rev-vdW-DF2 it had the lowest surface energy of 24 endings of 6 low-index faces that aren't polar, each in its smallest cell, at chemical potentials midway between those of the film's equilibria with its two neighbouring solids. In rev-vdW-DF2's tests of this slab with Cl, CO and an adatom, a finer k-mesh than the energies' moved an energy of adsorption by up to 0.009 eV (0.6%), a wider cell (where the site was the same) by 0.01 eV (0.7%), and more held layers by 0.06 eV (3.8%), where the percentages are of those energies' mean size.", "method": "Plane-wave PAW DFT. rev-vdW-DF2 made the structures and vibrations, from starts that learned potentials proposed, and r²SCAN+rVV10, optB88-vdW and RPBE are single points on those structures. optB88-vdW is close kin to rev-vdW-DF2, so their agreement shows little, and RPBE has no dispersion, so it binds large fragments too weakly. A star marks what is adsorbed. Each fragment is alone in its cell on a clean face, where a film that grows is crowded and rough. Energies are electronic, with no zero-point energy unless they say so. The slab is Ta27Si60, with its lowest 45 atoms held, in a cell of 1.53 nm² by 25 Å, with a dipole correction. Its k-mesh is 2×2 shifted for structures and 3×3 shifted for energies, which are extrapolated from a Gaussian smearing of 0.2 eV. Each energy had a search for lower electronic states. rev-vdW-DF2's also tested for a magnet, and the other methods have spin only where it found one. Free molecules and solids were relaxed in rev-vdW-DF2 too, in cells and meshes of their own, and each method has one cutoff for them and the slab. Atoms count as bonded within 1.22 times the sum of their covalent radii plus 0.1 Å, and hollows of different stacking aren't told apart. Wavenumbers are with the slab held still, so by the reduced mass the stretch of a bond to one of its atoms is too low, by up to about half where that atom is much the lighter.", "search": "The learned potential PET-MAD relaxed 112 starts, which were made by docking it at random sites. It then tried 96 changes to the lowest. Another learned potential relaxed 144 more starts. DFT relaxed 5 of the proposed structures.", "known_errors": ["Against 9 binding energies of H, O and small molecules on Ru, Rh and Ir, derived from measurements, the mean absolute error was 0.33 eV (29% of the mean size) in rev-vdW-DF2, 0.49 (43%) in r²SCAN+rVV10, 0.33 (29%) in optB88-vdW and 0.29 (25%) in RPBE. In rev-vdW-DF2, all of them were too strong. RPBE's error is mostly that of NH₃ and two alkanes, which it binds too weakly or not at all. In rev-vdW-DF2, 7 differences between them of over 0.2 eV (0.61 on average) were 25% off, and 100% had the right sign. So rev-vdW-DF2 missed our pass mark (0.2 eV and 25%, with differences under 50% off and 85% right in sign). Trends between faces are barely tested. No measured case had a halogen, a precursor or a large ligand, or was on Mo or a compound.", "A random 75 early fragments were searched again, about three times as hard and from another seed. In rev-vdW-DF2 that found a state over 0.1 eV lower (3% of a mean formation energy) in 6 of them, by at most 0.8 eV. The larger ones among them had had about 50 to 65 starts on PET-MAD, where later ones have 112."], "first_starts_that_became_something_else_on_PET-MAD": {"SiClN(CH3)2* + Cl*": 17, "SiN(CH3)2* + 2 Cl*": 3}, "formation_energy_eV": {"reaction": "2 CH4(g) + NH3(g) + SiH4(g) + 2 HCl(g) → SiCl2N(CH3)2* + 5.5 H2(g)", "rev-vdW-DF2": -1.9, "r²SCAN+rVV10": -1.83, "optB88-vdW": -1.98, "RPBE": 0.11, "range": "2.09 eV, 144% of their mean size (0.15 eV without RPBE)", "signs": "differ, but only by RPBE's"}, "in_rev-vdW-DF2": {"bonded": "N to 1 Si; Si to 1 Si and 1 Ta", "bonds_to_the_slab_Å": {"N5–Si(s)": [1.94], "Si10–Ta(s)": [2.61], "Si10–Si(s)": [2.67]}, "own_bonds_Å": {"C1–N5": 1.49, "N5–C6": 1.49, "N5–Si10": 1.94, "Si10–Cl11": 2.11, "Si10–Cl12": 2.1}, "bader_charge_e": -0.58, "bader_charges_e": {"C1": 0.29, "N5": -1.5, "C6": 0.27, "Si10": 1.65, "Cl11": -0.75, "Cl12": -0.74}, "work_function_eV": {"clean": 4.94, "with_it": 4.68}, "d_band_centre_of_the_bonded_atoms_when_clean_eV": 0.62, "largest_move_of_a_slab_atom_Å": 0.18, "poses_and_their_eV_above_it_on_the_structures_mesh": [["N to 1 Si; Si to 1 Si and 1 Ta", 0.0], ["N to 1 Si; Si to 1 Si and 1 Ta", 0.06], ["N to 1 Si; Si to 1 Si and 1 Ta; Cl to 1 Ta", 0.27], ["N to 1 Si; Si to 1 Si and 1 Ta; Cl to 1 Ta", 0.41], ["N to 1 Si; Si to 1 Si and 2 Ta; Cl to 1 Ta", 0.87]], "structure_Å": "C1 0.00 0.00 2.58; H2 0.77 0.67 2.19; H3 -0.11 0.16 3.66; H4 0.30 -1.04 2.39; N5 -1.29 0.26 1.89; C6 -2.31 -0.71 2.40; H7 -1.96 -1.74 2.21; H8 -2.44 -0.56 3.48; H9 -3.27 -0.55 1.89; Si10 -2.00 2.06 1.75; Cl11 -0.38 3.12 2.57; Cl12 -3.38 2.17 3.34; Si(s) -1.23 0.24 -0.05; Ta(s) -2.77 2.25 -0.73"}, "run_times": ["a search for a fragment's poses with the learned potential PET-MAD (99 atoms): 784 s on 16 vCPUs (Intel Xeon).", "relaxations with a learned potential, and not DFT (99 atoms): 22 s on one shared H100.", "rev-vdW-DF2 relaxation of a slab, 6 runs (87 to 99 atoms): 36 to 236 s each on 16 vCPUs (AMD EPYC).", "rev-vdW-DF2 single point on a slab, with a search for lower electronic states, 3 runs (87 to 99 atoms): 24 to 328 s each on 16 vCPUs (AMD EPYC).", "r²SCAN+rVV10 single point on a slab, with a search for lower electronic states, 2 runs (87 to 99 atoms): 135 to 181 s each on 16 vCPUs (AMD EPYC).", "optB88-vdW single point on a slab, with a search for lower electronic states, 2 runs (87 to 99 atoms): 43 to 94 s each on 16 vCPUs (AMD EPYC).", "RPBE single point on a slab, with a search for lower electronic states, 2 runs (87 to 99 atoms): 44 to 48 s each on 16 vCPUs (AMD EPYC).", "rev-vdW-DF2 force constants of an adsorbate by finite differences in the DFT code, 2 runs (99 atoms): 1,079 to 1,369 s each on 16 vCPUs (AMD EPYC, Intel Xeon)."]}